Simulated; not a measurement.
{"material": "Im-3m Cs(100) on Fm-3m TaC(100)", "family": "joints between two conductors", "design": {"substrate": "TaC", "film": "Cs", "fit": 1}, "method": "One abrupt interface between two stoichiometric slabs in vacuum, at 0 K, with the film strained to the substrate. Indices are on the axes of each space group's standard setting. Each crystal was relaxed beforehand in r²SCAN+rVV10 in VASP. The learned potential PET-MAD ranked its faces and endings, and with D3 chose the arrangement, and but for magnetic metals and some other magnets set the film's thinning and inner displacements and each slab's far face, which DFT holds as they are. r²SCAN+rVV10 in our DFT code (PAW, 480 eV, dipole correction) relaxed up to 6 Å on each side of the interface, and the same atoms of each slab alone, for up to three pairs of endings. The values are those of the pair with the highest work of separation less the cost of its two cuts, which is the potential's less what the bare slabs gain in DFT.", "check_against_measurements": {"summary": "The works were compared with published values for 30 pairs. The 6 pairs of solid elements, whose values rest on estimated surface energies, were 0.27 J/m² off (root mean square), but the 24 of a metal on a carbide, nitride or boride, mostly measured as liquid drops and then raised by 28% (the median by which the solid metals' calculated surface energies exceed their liquids' measured surface tensions), were 1.3 J/m² too high on average, and their differences hardly beat predicting none (1.15 against 1.26 J/m²). The work functions of 41 faces, nearly all of elements, were 0.31 eV off, and 0.11 eV too low on average. Works between other compounds, and the distance, are unchecked. About a fifth of the library was added after this comparison: most of its magnets, ordered alloys and semimetals, every crystal of over 24 atoms, and those with Pr, Nd or a noble gas.", "properties": {"work of separation": {"bar": "missed, with an error in a change of 1.18 J/m², against a bar of 0.45 and 1.44 for predicting no change", "least_change_taken_as_resolved": "1.45 J/m²"}, "contact potential": {"bar": "missed, with an error in a change of 0.41 eV, against a bar of 0.30 and 0.82 for predicting no change", "least_change_taken_as_resolved": "0.45 eV"}}}, "warnings": ["Nothing tests how far the two crystals would react in time, or whether this interface could be grown. Other faces, endings or oxygen contents can give very different values."], "substrate": {"formula": "TaC", "space_group": "Fm-3m", "lattice_lengths_A": [4.455, 4.455, 4.455], "face": "(100)", "cells_in_the_ending": 1, "outer_planes_before_relaxing": "TaC, TaC at 2.2 Å", "on_the_relaxed_bare_face": "each element's outermost atom lies at a depth of 0.0 Å for C and 0.2 Å for Ta", "bare_work_function_eV": 3.68}, "film": {"formula": "Cs", "space_group": "Im-3m", "lattice_lengths_A": [6.161, 6.161, 6.161], "face": "(100)", "cells_in_the_ending": 1, "outer_planes_before_relaxing": "Cs, Cs at 3.1 Å", "note": "The lattice lengths are the unstrained crystal's, and the bare levels the strained film's.", "bare_work_function_eV": 2.01}, "fit": "1 cell of Cs(100) on 4 of TaC(100), with [010] along [011], in 39.7 Å² and 52 atoms; the film is strained by +2.3% and +2.3% in the plane and −0.8% along its normal", "values": {"work_of_separation_J_per_m2": 0.51, "shortest_distance_across_A": 3.42, "contact_potential_eV": -1.67}, "standard_errors": {}, "definitions": {"work_of_separation_J_per_m2": "The energy to part the interface into two relaxed slabs, with the film still strained.", "shortest_distance_across_A": "The shortest distance between an atom of the substrate and one of the film.", "contact_potential_eV": "The film's work function less the substrate's, on the bare faces that join."}, "search": ["the learned potential PET-MAD, with D3's dispersion, relaxed 32 placings, and has a work of separation of 0.46 J/m² for this one", "TaC ends, before relaxing and in one cell of its face, in TaC, TaC at 2.2 Å"], "other_endings": [], "bonding": "shortest distance across 3.42 Å (Cs–C, the film's atom first); contacts within 1.17 times their covalent radii and 0.7 Å of both atoms' shortest: Cs–C 5.0 per nm² at 3.42–3.45 Å, Cs–Ta 5.0 per nm² at 3.66–3.72 Å", "structure": {"cell_A": [[6.301, 0.0, 0.0], [0.0, 6.301, 0.0], [0.0, 0.0, 38.4]], "symbols": "Ta C Ta C Ta C Ta C Ta C Ta C Ta C Ta C Ta C Ta C Ta C Ta C Ta C Ta C Ta C Ta C Ta C Ta C Ta C Ta C Ta C Ta C Ta C Ta C Cs Cs Cs Cs", "substrate_atoms": 48, "positions_from_the_learned_potential_A": [[1.58, 1.58, 7.89], [0.0, 3.15, 7.67], [0.0, 6.3, 10.03], [1.58, 1.58, 9.95], [1.58, 1.58, 12.2], [3.15, -0.0, 12.2], [0.0, 0.01, 14.45], [1.58, 1.58, 14.4], [1.57, 1.57, 16.59], [0.0, 0.0, 16.68], [0.0, 6.3, 18.74], [1.58, 1.57, 18.99], [1.58, 4.73, 7.89], [0.0, 0.0, 7.67], [0.0, 3.15, 10.03], [1.58, 4.73, 9.95], [1.58, 4.73, 12.2], [3.15, 3.15, 12.2], [6.3, 3.15, 14.46], [1.57, 4.72, 14.39], [1.57, 4.72, 16.57], [0.0, 3.14, 16.68], [0.0, 3.15, 18.74], [1.58, 4.72, 18.96], [4.73, 1.58, 7.89], [3.15, 3.15, 7.67], [3.15, 6.3, 10.03], [4.73, 1.58, 9.95], [4.73, 1.58, 12.2], [6.3, -0.0, 12.2], [3.15, 6.3, 14.44], [4.72, 1.57, 14.4], [4.73, 1.57, 16.59], [3.15, 6.29, 16.66], [3.15, 6.28, 18.7], [4.72, 1.57, 19.0], [4.73, 4.73, 7.89], [3.15, 0.0, 7.67], [3.15, 3.15, 10.03], [4.73, 4.73, 9.95], [4.73, 4.73, 12.2], [6.3, 3.15, 12.2], [3.15, 3.15, 14.44], [4.73, 4.73, 14.4], [4.74, 4.72, 16.58], [3.15, 3.15, 16.66], [3.15, 3.16, 18.7], [4.72, 4.72, 18.96], [0.03, 4.81, 30.73], [3.18, 1.66, 27.68], [0.03, 4.8, 24.96], [3.18, 1.64, 21.95]], "relaxed_positions_A": [[1.58, 1.58, 7.89], [0.0, 3.15, 7.67], [0.0, 6.3, 10.03], [1.58, 1.58, 9.95], [1.58, 1.58, 12.2], [3.15, 0.0, 12.2], [0.0, 0.0, 14.46], [1.58, 1.58, 14.41], [1.57, 1.57, 16.63], [0.0, 0.0, 16.69], [0.0, 6.3, 18.77], [1.58, 1.58, 19.0], [1.58, 4.73, 7.89], [0.0, 0.0, 7.67], [0.0, 3.15, 10.03], [1.58, 4.73, 9.95], [1.58, 4.73, 12.2], [3.15, 3.15, 12.2], [6.3, 3.15, 14.46], [1.57, 4.72, 14.41], [1.57, 4.73, 16.62], [-0.0, 3.15, 16.69], [-0.0, 3.15, 18.77], [1.58, 4.73, 18.97], [4.73, 1.58, 7.89], [3.15, 3.15, 7.67], [3.15, 6.3, 10.03], [4.73, 1.58, 9.95], [4.73, 1.58, 12.2], [6.3, 0.0, 12.2], [3.15, 6.3, 14.47], [4.72, 1.57, 14.41], [4.73, 1.57, 16.63], [3.15, 6.3, 16.67], [3.15, 6.29, 18.73], [4.72, 1.58, 19.0], [4.73, 4.73, 7.89], [3.15, 0.0, 7.67], [3.15, 3.15, 10.03], [4.73, 4.73, 9.95], [4.73, 4.73, 12.2], [6.3, 3.15, 12.2], [3.15, 3.15, 14.47], [4.73, 4.73, 14.41], [4.74, 4.73, 16.62], [3.15, 3.15, 16.66], [3.15, 3.16, 18.72], [4.72, 4.73, 18.97], [0.03, 4.81, 30.79], [3.18, 1.66, 27.73], [0.03, 4.8, 24.67], [3.18, 1.65, 22.05]], "largest_force_eV_per_A": 0.063}, "run_times": ["structure search with the learned potential PET-MAD and D3 (52 atoms): 121 s on 16 vCPUs (AMD EPYC).", "r²SCAN+rVV10 relaxation of a slab in our DFT code, 2 runs (48 to 52 atoms): 38 to 179 s each on 16 vCPUs (AMD EPYC).", "r²SCAN+rVV10 single point of a slab in our DFT code, 2 runs (48 to 52 atoms): 40 to 74 s each on 16 vCPUs (AMD EPYC, Intel Xeon).", "r²SCAN+rVV10 relaxation of a slab in our DFT code (4 atoms): 14 s on 16 vCPUs (AMD EPYC).", "r²SCAN+rVV10 single point of a slab in our DFT code (4 atoms): 26 s on 16 vCPUs (AMD EPYC)."]}